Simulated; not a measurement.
{"formula": "ZnCN2", "space_group": "I-42d", "property": "lattice thermal conductivity", "of": {"temperature_K": 600}, "method": {"name": "the phonons' Boltzmann equation with three-phonon, four-phonon and isotope scattering, and wave-like tunnelling between branches, on forces from r²SCAN", "program": "The DFT code, phono3py 4.13 and FourPhonon 1.3, with our own scripts for the force constants", "known_error": "In our test of r²SCAN near 300 K on 7 crystals with such strongly damped phonons, it was typically a factor of 1.4 from the measured value, and mostly too low."}, "notes": ["The conductivity is a mean over directions, for the perfect lattice as it is at 0 K, whether or not that survives to this temperature.", "The force constants were fitted to the forces in 86 randomly displaced supercells, with Born charges found by perturbation theory with r²SCAN.", "The strongest bonds set the cubic forces' share, which says little of a loosely held atom.", "The carriers' medians are weighted by the heat that each mode carries, and that of the free path needn't be the product of the other two. These medians follow whichever modes still carry the heat, so more scattering can raise them.", "Branches are counted from the lowest at each wavevector.", "The phonons' mesh has 450 wavevectors, and a listed mode's share of the heat is that of all its equivalent wavevectors together. The modes nearest Γ also stand for the longer waves that the mesh misses, so their shares, and those of the lowest frequencies, depend on the mesh. The four-phonon rates are sampled at random, so the lifetime and share of a mode that is scattered mostly that way can be far off.", "Tunnelling between branches is in the conductivity, and is left out of the shares of the heat and of the medians. Tunnelling isn't calculated again for any figure in grains, with one isotope or without four-phonon scattering.", "The grains' walls are taken to scatter every phonon.", "Wavevectors q are in the reciprocal axes of the conventional cell.", "The remaining notes are on the crystal's structure and ground state.", "The gap in r²SCAN is typically 20 to 30% too narrow, by our tests."], "caution": "Some of these results are doubtful; see the notes after them.", "values": {"conductivity_W_per_m_K": 2.8, "conductivity_by_axis_W_per_m_K": {"a": 2.5, "b": 2.5, "c": 3.5}, "isotopically_pure_conductivity_W_per_m_K": 2.8, "conductivity_in_100_nm_grains_W_per_m_K": 2.3, "lattice_thermal_diffusivity_mm2_per_s": 1.1, "isochoric_heat_capacity_MJ_per_m3_K": 2.63, "heat_carriers": {"median_free_path_nm": 17, "median_speed_km_per_s": 2.4, "median_lifetime_ps": 6.4, "percent_of_heat_capacity_that_carries_half_the_heat": 0.77}, "frequency_below_which_heat_is_carried_cm-1": {"50%": 54, "90%": 125}, "percent_of_heat_by_frequency_cm-1": {"0 to 20": 7, "20 to 40": 30, "40 to 60": 20, "60 to 80": 19, "80 to 100": 7, "100 to 120": 7, "120 to 140": 4, "140 to 160": 1, "160 to 180": 1, "over 180": 5}, "percent_of_heat_by_branch": {"1": 23, "2": 33, "3": 13, "4": 10, "5": 3, "6": 3, "7 to 48": 15}, "modes_that_carry_the_most_heat": [{"branch": 2, "at": "q = (1/5, 0, 0)", "equivalent_wavevectors": 4, "frequency_cm-1": 21, "speed_km_per_s": 2.8, "lifetime_ps": 58, "percent_of_heat": 7.3}, {"branch": 3, "at": "q = (1/5, 0, 0)", "equivalent_wavevectors": 4, "frequency_cm-1": 37, "speed_km_per_s": 4.8, "lifetime_ps": 17, "percent_of_heat": 6.3}, {"branch": 1, "at": "q = (1/5, 0, 0)", "equivalent_wavevectors": 4, "frequency_cm-1": 20, "speed_km_per_s": 2.5, "lifetime_ps": 37, "percent_of_heat": 3.9}, {"branch": 4, "at": "q = (1/5, 0, 1/9)", "equivalent_wavevectors": 8, "frequency_cm-1": 69, "speed_km_per_s": 6.1, "lifetime_ps": 3.4, "percent_of_heat": 3.3}, {"branch": 2, "at": "q = (1/5, 0, 1/9)", "equivalent_wavevectors": 8, "frequency_cm-1": 29, "speed_km_per_s": 2.7, "lifetime_ps": 16, "percent_of_heat": 3.1}, {"branch": 2, "at": "q = (1/5, 1/5, 0)", "equivalent_wavevectors": 4, "frequency_cm-1": 29, "speed_km_per_s": 2.5, "lifetime_ps": 31, "percent_of_heat": 2.6}, {"branch": 2, "at": "q = (2/5, 1/5, 1/9)", "equivalent_wavevectors": 16, "frequency_cm-1": 48, "speed_km_per_s": 2.4, "lifetime_ps": 10, "percent_of_heat": 2.4}, {"branch": 2, "at": "q = (1/5, 1/5, 1/9)", "equivalent_wavevectors": 8, "frequency_cm-1": 34, "speed_km_per_s": 2.5, "lifetime_ps": 14, "percent_of_heat": 2.2}], "heat_capacity_weighted_anharmonic_linewidth_percent_of_frequency": 7.7, "that_linewidth_without_four_phonon_scattering_percent": 4.8, "cubic_forces_at_classical_thermal_displacements_percent_of_harmonic": 23, "four_phonon_percent_of_heat_carrying_phonons_scattering": 46, "tunnelling_percent_of_conductivity": 25}, "structure": {"cell": {"a": 8.785, "c": 5.412}, "sites": [["Zn", "8d", 0.0464, 0.25, 0.125], ["C", "8d", 0.5686, 0.25, 0.125], ["N", "16e", 0.0724, 0.6913, 0.4201]], "relaxed_in": "r²SCAN", "starting_structure": "a measured one from the Crystallography Open Database"}, "ground_state": {"method": "r²SCAN", "program": "dft", "energy_above_hull_meV_per_atom": 0, "magnetic_order": "none"}, "notes_on_the_results": {"notes": ["The conductivity would be 84% higher without four-phonon scattering, and unchanged in the relaxation-time approximation.", "Our own correction for the longest sound waves, which phono3py's mesh samples poorly, gives 12% of the conductivity.", "At 600 K its phonons are strongly damped. Heat then also shifts their frequencies, which is left out, and can change the value by a third or more.", "A separate calculation of its harmonic spectrum, by frozen waves, found no imaginary mode at its own wavevectors.", "The remaining notes are on the crystal's structure and ground state.", "Learned potentials relaxed some other structures of this formula and put them higher, and DFT didn't calculate them, so one may still be lower."]}, "run_times": {"this_property": ["Drawing of randomly displaced supercells: 2 s on 4 vCPUs (Intel Xeon).", "r²SCAN single point, 34 runs: from 23 s (48 atoms, 2×2×2 k-mesh) to 76 s (80 atoms, 2 k-points) on 4 vCPUs, summing to 24 min.", "r²SCAN single point, 56 runs: from 8 s (64 atoms, 6 k-points) to 41 s (80 atoms, 2×2×2 k-mesh) on 16 vCPUs, summing to 18 min.", "r²SCAN DFPT permittivity and Born charges with their ground state (16 atoms, 45 k-points, 96-point k-mesh for the field's response in a reduced basis): 1.7 min on 16 vCPUs (Intel Xeon).", "phono3py and FourPhonon, phonon Boltzmann transport with three-phonon scattering and randomly sampled four-phonon processes, after a fit of force constants to given forces (16 atoms, 450 three-phonon q-points): 5.2 min on 16 vCPUs (AMD EPYC).", "Together these used 8.2 vCPU-hours."]}}